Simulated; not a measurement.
{"title": "A matched pair for the selective deposition of HfO₂: HfCpCl₃, with AcOH as the inhibitor, on W(110) and on SiO₂", "precursor": "HfCpCl₃ [trichloro(cyclopentadienyl)hafnium]", "inhibitor": "AcOH [acetic acid]", "co-reactant": "H₂O [water]", "series": ["Selective deposition: each precursor, after AcOH [acetic acid], on two surfaces. The first is bare W(110), and the second is amorphous SiO₂ with 4.1 OH per nm²", "Selective deposition: HfCpCl₃ [trichloro(cyclopentadienyl)hafnium], after each inhibitor, on two surfaces. The first is bare W(110), and the second is amorphous SiO₂ with 4.1 OH per nm²"], "method": "Plane-wave PAW DFT, on periodic slabs. Learned potentials quenched any glass and proposed the poses and paths, and r²SCAN+rVV10 refined the lowest, so it gives the structures, bond lengths and charges. The other functionals' energies are single points on those structures, with hybrids only where the slab has a gap. A lower pose or path may exist, and only a few sorts of first reaction were searched. On a layer those were up to three sorts at what is left of the surface, and one attack on the inhibitor.", "known_errors": "Such calculations failed our test of whether they predict a measured selectivity. A kinetic rule, which we fixed beforehand, turned their energies into a call of growth on one surface, on the other, or with no selectivity. It was right for 22 of 50 published cases (44%), where always saying “no selectivity” is right for 25. Of the 25 selective cases it got 6 and had 3 backwards, and it called 9 of the other 25 selective. Where all the functionals agreed it was right for 19 of 38. On 24 further cases it got 11, as does that same guess. This tests the slabs, the energies and that rule together, and says nothing of any one energy's accuracy. The simpler comparisons of rates that are given here weren't tested themselves, and neither they nor the methods' agreement should be read as a forecast of whether or where a film grows. Each surface is one small, ideal patch, which is taken to stay as it is. A rate is that of the most reactive site that was found, however scarce, so a face with few such sites can seem as reactive as one with many. Steps, grain boundaries, dirt, later reactions, the precursor's decomposition in the gas and the growth of nuclei are left out, so a ratio of first steps' rates isn't a film's selectivity. This method's transition states missed our check against measurements: r²SCAN+rVV10 put 18 of 19, mostly of small molecules on silicon and metals, lower against the gas than experiments do, and was off by 0.38 eV on average (76% of their mean size, or 3.7 decades in a rate at 250 °C), and rev-vdW-DF2 by 0.30 eV (59%). A second check judged r²SCAN+rVV10's mean errors by pass marks that we fixed beforehand. Its measurements are mostly of small molecules, and its desorptions mostly of weakly bound ones, near 200 K. The 55 free-energy barriers to desorption from metals were 22% off, mostly too high, which passes, but is no better than guessing one value for all (rev-vdW-DF2 was 30% off, mostly too low, and misses). Without Au and Ag r²SCAN+rVV10's error is 32%, which would miss. The 31 on bare oxides and graphite were 18% off, which passes (rev-vdW-DF2 was 29% off, and misses). The 20 prefactors of desorption were 1.5 decades off, mostly too high, which only just passes, but is no better than guessing one value for all. The 16 free-energy barriers to a first reaction on metals were 26% off, mostly too low, which misses (rev-vdW-DF2 was 26% off, mostly too low, and misses). The 14 free-energy barriers to a layer's decomposition on metals were 51% off, mostly too high, which misses, and is no better than guessing one value for all (rev-vdW-DF2 was 50% off, and misses). The worst was four times too high, in a perfect layer that left its fragments no free site, and 3 more layers gave no value. The 10 chances that a precursor reacts at a collision were 4.2 decades off, too high in 8, which misses, and is no better than guessing one value for all (rev-vdW-DF2 was 4.0 decades off, too high in 8, and misses). About half of those references are our estimates from the dose that saturates a face, whereas the calculation is for its best site. The 12 chances that H₂ or CH₄ reacts at a collision with a metal were 1.6 decades off, too high in 12, which passes (rev-vdW-DF2 was 1.0 decades off, too high in 10, and passes). The 43 full layers' densities were 27% off, which misses. On metals the outcome was right for 42 of 43 molecules that react on heating, and 18 of 27 that leave whole, which misses. Another 5 of its slowest cases hadn't ended. No rate was checked for a precursor of Mo, Ru or Hf, on a native oxide, or for any precursor on a layer. The SiO₂ slab isn't in its lowest form. The values here count from the slab as it was prepared, unless they say otherwise.", "definitions": "Energies are electronic ones, in eV, with no zero-point term. A binding energy, a top and a reaction energy count from the surface and the molecule apart, and are negative where they lie lower. A reaction's top is its highest saddle, or what stands in for one, and its products may lie higher still. Its barrier is that top above the whole molecule's bound state, as it's given. No barrier was searched between that state and the gas or a path's start, so the desorption barrier is taken as the binding's size. A reaction's values are those of the site where its path was followed, and its product may lie lower at another. A table of the fastest reaction's rates takes each method's own fastest at each temperature. But on a layer each reaction's way in from the gas was followed too, and gives the top where it's the harder step. A layer's loss counts from the intact layer, with any co-reactant apart. It's that of one of the better-held molecules, so a weaker one may go sooner, and the last ones later. A method that has no value for it is given r²SCAN+rVV10's in the fates. Those and the uptakes are a freshly dosed layer's, before any co-reactant. A star marks what is bound to the surface, and ·H a molecule or ligand that has taken up a hydrogen.", "rates": {"about": "Rates are by transition-state theory, from each named method's energies on r²SCAN+rVV10's structures, with a value for each temperature. The spread is the range of the methods' logarithms. rev-vdW-DF2 and optB88-vdW are close kin, so their agreement shows little. Gases are ideal, with their translation, rigid rotation, symmetry number and spin. Calculated vibrations are r²SCAN+rVV10's harmonic ones, of the whole molecule and of the surface's light atoms that it engages. A small imaginary one counts as real, and any under 50 cm⁻¹ is raised to that. Estimated vibrations come from a rule of ours, which turns a gas's rigid motions into soft vibrations and is fitted to calculated ones, so their prefactors are only typical ones. On 919 calculated states, most of them outside that fit, it misses the free energy's thermal part by 12% on average (about 13-fold in a rate at 280 °C), and by far more with bulky ligands, so it's shifted to match a like calculated state where there is one. For a bulky precursor that is bonded or reacting on an insulator's layer, that shift instead comes from fits of ours to how tightly its structure is held, made on about 4,000 calculated states. With each face left out in turn, they miss those states' thermal part by 5% on average (about threefold in a rate at 250 °C). They're less sure in the most crowded states, and at a top that is no saddle. On a conductor's layer the same fits are used, and are less sure, since they were made on insulators. They're corrected there by half of their mean miss on the clean face, for that precursor or else for others. Every site is taken to cover 0.2 nm², to match the calculated one, to ignore its neighbours and to trap each molecule that strikes it while it's empty. Desorption follows from that by detailed balance. “At once” marks a constant over kT/h, about 10¹³ s⁻¹, where this theory fails and no spread is given. A reaction's rate is how fast an unreacted site is converted for good, if that were its only reaction. A product can fall back until its by-product leaves, or until a further step uses it up, which is assumed to take a second. Only the time that a site spends unreacted is counted, so a rate can exceed that step's. A reaction with no barrier, whose product lies below the bound molecule, is taken straight from the gas, with no wait as that molecule, so its rate is an upper limit. A layer's group that leaves as a molecule counts as lost only once it's in the gas. An H atom that splits off an arriving molecule on a metal is assumed not to return. The rate includes the wait for a molecule, so it can't exceed the collisions, and methods that all reach that limit may still differ on the barrier. Tunnelling, other conformers and a weakly bound molecule's free gliding are left out, so the spread isn't the whole error. These are single steps on an ideal face, and not rates of growth.", "celsius": [150, 250, 350], "pressures_Pa": {"precursor": 10, "inhibitor": 100, "co-reactant": 100}}, "surfaces": {"W(110)": {"is": "bare W(110)", "work_function_eV": {"r²SCAN+rVV10": 4.99}}, "SiO₂": {"is": "amorphous SiO₂ with 4.1 OH per nm²", "note": "This is one patch of 1.5 nm² of one glass, whose sites differ from each other and from other patches'. It has strained small rings, and hollows about 5 Å deep.", "slab's_band_edges_from_the_vacuum_eV": {"r²SCAN+rVV10": {"highest_filled": -8.15, "lowest_empty": -1.93}, "HSE06-D3(BJ)": {"highest_filled": -9.09, "lowest_empty": -1.75}}}}, "precursor_on_the_clean_surfaces": {"W(110)": {"doubts": ["Some of these results are doubtful; see the notes after them."], "whole_molecule": {"held_by": "4 bonds between its Hf and the face's W and 5 bonds between its Cl and the face's W", "shortest_distances_Å": {"its Hf to the face's W": 2.88, "its Cl to the face's W": 2.55}, "its_most_stretched_bond": "Hf–Cl, by 20%", "bader_charge_of_the_bound_molecule_e": -0.69, "binding_energy_eV": {"r²SCAN+rVV10": -3.29, "rev-vdW-DF2": -2.86, "optB88-vdW": -2.74, "spread": "0.55 eV (17%)"}, "vibrations": "calculated", "desorption": {"log10_prefactor_per_second_at_250_C": 18.3, "log10_rate_constant_per_second": {"r²SCAN+rVV10": [-19.9, -12.6, -7.7], "rev-vdW-DF2": [-14.8, -8.5, -4.2], "optB88-vdW": [-13.3, -7.2, -3.1], "spread": [6.6, 5.4]}}}, "fastest_reaction_by_r²SCAN+rVV10_at_250_C": {"equation": "HfCpCl₃ → Hf(C₅H₅)Cl₂* + Cl*", "doubts": ["Some of these results are doubtful; see the notes after them."], "sort": "scission of its Hf–Cl bond", "bader_charge_of_the_gas's_atoms_at_its_end_e": -0.71, "reaction_energy_eV": {"r²SCAN+rVV10": -3.4, "rev-vdW-DF2": -2.95, "optB88-vdW": -2.82, "spread": "0.58 eV (17%)"}, "vibrations": "calculated", "notes_on_the_results": {"doubts": ["No barrier was found on the path to its product, so its rate is an upper limit."]}}, "log10_rate_of_the_fastest_reaction_per_site_per_second": {"r²SCAN+rVV10": [4.1, 4.1, 4.1], "rev-vdW-DF2": [4.1, 4.1, 4.1], "optB88-vdW": [4.1, 4.1, 4.1], "spread": [0.0, 0.0, 0.0]}, "other_reactions": [{"equation": "HfCpCl₃ → C₅H₄Cl₃Hf* + H*, by C–H scission", "doubts": ["Some of these results are doubtful; see the notes after them."], "r²SCAN+rVV10": {"reaction_energy_eV": -4.07}, "notes_on_the_results": {"doubts": ["Another proposed path, which might be lower, came to nothing in DFT."]}}], "notes_on_the_results": {"doubts": ["The bound molecule has a bond far longer than in the gas (Hf–Cl, by 20%), so it's only loosely called whole."]}}, "SiO₂": {"cell": "1.45 nm², 101 atoms before the gas, 1×1 k-points and 540 eV", "whole_molecule": {"held_by": "2 bonds between its Hf and the face's O and 3 hydrogen bonds between its Cl and the face's H", "shortest_distances_Å": {"its Hf to the face's O": 2.35, "its Cl to the face's H": 2.23}, "its_most_stretched_bond": "Hf–Cl, by 6%", "bader_charge_of_the_bound_molecule_e": -0.01, "binding_energy_eV": {"r²SCAN+rVV10": -1.14, "rev-vdW-DF2": -0.85, "optB88-vdW": -1.12, "HSE06-D3(BJ)": -1.18, "ωB97M-V": -1.29, "spread": "0.44 eV (39%)"}, "vibrations": "calculated", "desorption": {"log10_prefactor_per_second_at_250_C": 19.0, "log10_rate_constant_per_second": {"r²SCAN+rVV10": [6.9, 9.2, 10.8], "rev-vdW-DF2": [10.3, 12.0, "at once"], "optB88-vdW": [7.1, 9.4, 10.9], "HSE06-D3(BJ)": [6.4, 8.8, 10.5], "ωB97M-V": [5.1, 7.8, 9.6], "spread": [5.2, 4.2, null]}}}, "fastest_reaction_by_r²SCAN+rVV10_at_250_C": {"equation": "O–H* + HfCpCl₃ → O–Hf(C₅H₅)Cl₂* + HCl", "doubts": ["Some of these results are doubtful; see the notes after them."], "sort": "exchange of its Cl with the face's O–H", "lengths_at_its_top_Å": {"O–H, parting": 1.41, "H–Cl, forming": 1.41, "Hf–O, forming": 2.04}, "barrier_eV": {"r²SCAN+rVV10": 0.72, "rev-vdW-DF2": 0.53, "optB88-vdW": 0.58, "HSE06-D3(BJ)": 0.67, "ωB97M-V": 0.94, "spread": "0.41 eV (57%)"}, "top_eV": {"r²SCAN+rVV10": -0.41, "rev-vdW-DF2": -0.32, "optB88-vdW": -0.54, "HSE06-D3(BJ)": -0.5, "ωB97M-V": -0.35, "spread": "0.22 eV (54%)"}, "reaction_energy_with_the_by_product_in_the_gas_eV": {"r²SCAN+rVV10": -0.43, "rev-vdW-DF2": -0.41, "optB88-vdW": -0.58, "HSE06-D3(BJ)": -0.58, "ωB97M-V": -0.48, "spread": "0.17 eV (40%)"}, "desorption_barrier_of_the_by_product_eV": {"r²SCAN+rVV10": 0.35, "rev-vdW-DF2": 0.31, "optB88-vdW": 0.39, "HSE06-D3(BJ)": 0.37, "ωB97M-V": 0.34, "spread": "0.08 eV (23%)"}, "vibrations": "calculated", "log10_prefactor_per_second_at_250_C": 12.6, "notes_on_the_results": {"doubts": ["Another proposed path, which might be lower, came to nothing in DFT.", "A path with a saddle 0.38 eV lower was passed over, for its poorer product or its other stages."]}}, "log10_rate_of_the_fastest_reaction_per_site_per_second": {"r²SCAN+rVV10": [2.9, 1.9, 1.2], "rev-vdW-DF2": [1.9, 1.0, 0.5], "optB88-vdW": [4.0, 3.1, 2.3], "HSE06-D3(BJ)": [3.8, 2.7, 1.9], "ωB97M-V": [2.1, 1.3, 0.7], "spread": [2.1, 2.1, 1.8]}, "other_reactions": [{"equation": "O–H* + HfCpCl₃ → O–HfCl₃* + CpH", "r²SCAN+rVV10": {"reaction_energy_with_the_by_product_in_the_gas_eV": -0.46}, "notes_on_the_results": {"doubts": ["A neighbouring proton served, and at the path's end its group hasn't got the reacting group's own in return."]}}]}}, "inhibitor_on_the_clean_surfaces": {"W(110)": {"doubts": ["Some of these results are doubtful; see the notes after them."], "whole_molecule": {"held_by": "1 bond between its C and the face's W and 3 bonds between its O and the face's W", "shortest_distances_Å": {"its C to the face's W": 2.2, "its O to the face's W": 2.11}, "its_most_stretched_bond": "C–O, by 21%", "bader_charge_of_the_bound_molecule_e": -1.06, "binding_energy_eV": {"r²SCAN+rVV10": -2.12, "rev-vdW-DF2": -1.82, "optB88-vdW": -1.83, "spread": "0.30 eV (14%)"}, "vibrations": "calculated", "desorption": {"log10_prefactor_per_second_at_250_C": 18.9, "log10_rate_constant_per_second": {"r²SCAN+rVV10": [-5.9, -1.2, 2.0], "rev-vdW-DF2": [-2.4, 1.7, 4.5], "optB88-vdW": [-2.5, 1.6, 4.4], "spread": [3.5, 2.9, 2.5]}}}, "fastest_reaction_by_r²SCAN+rVV10_at_250_C": {"equation": "AcOH → OAc* + H*, by O–H scission", "sort": "scission of its O–H bond", "lengths_at_its_top_Å": {"O–H, parting": 1.28}, "bader_charge_of_the_gas's_atoms_at_its_end_e": -1.18, "reaction_energy_eV": {"r²SCAN+rVV10": -3.07, "rev-vdW-DF2": -2.72, "optB88-vdW": -2.76, "spread": "0.35 eV (11%)"}, "vibrations": "calculated and estimated", "log10_prefactor_per_second_at_250_C": 15.1}, "other_reactions": [{"equation": "AcOH → C₂H₃O₂* + H*, by C–H scission", "doubts": ["Some of these results are doubtful; see the notes after them."], "r²SCAN+rVV10": {"reaction_energy_eV": -2.24}, "notes_on_the_results": {"doubts": ["Its reaction energy is that of a lower form of the product, to which no way was calculated."]}}], "notes_on_the_results": {"doubts": ["The bound molecule has a bond far longer than in the gas (C–O, by 21%), so it's only loosely called whole."]}}, "SiO₂": {"cell": "1.45 nm², 101 atoms before the gas, 1×1 k-points and 540 eV", "whole_molecule": {"held_by": "2 hydrogen bonds between its O and the face's H and 1 hydrogen bond between its H and the face's O", "shortest_distances_Å": {"its O to the face's H": 1.74, "its H to the face's O": 1.82}, "bader_charge_of_the_bound_molecule_e": 0.03, "binding_energy_eV": {"r²SCAN+rVV10": -1.1, "rev-vdW-DF2": -1.05, "optB88-vdW": -1.18, "HSE06-D3(BJ)": -1.12, "ωB97M-V": -1.06, "spread": "0.13 eV (12%)"}, "vibrations": "calculated", "desorption": {"log10_prefactor_per_second_at_250_C": 17.8, "log10_rate_constant_per_second": {"r²SCAN+rVV10": [5.9, 8.2, 9.7], "rev-vdW-DF2": [6.5, 8.7, 10.1], "optB88-vdW": [4.9, 7.4, 9.0], "HSE06-D3(BJ)": [5.7, 8.0, 9.6], "ωB97M-V": [6.4, 8.6, 10.0], "spread": [1.6, 1.3, 1.1]}}}, "fastest_reaction_by_r²SCAN+rVV10_at_250_C": {"equation": "OH* + AcOH → OAc* + H₂O", "sort": "condensation of its O–H with the face's O–H group", "lengths_at_its_top_Å": {"O–H, parting": 1.17, "Si–O, parting": 1.78, "H–O, forming": 1.22, "Si–O, forming": 1.84}, "reaction_energy_with_the_by_product_in_the_gas_eV": {"r²SCAN+rVV10": 0.02, "rev-vdW-DF2": 0.08, "optB88-vdW": -0.01, "HSE06-D3(BJ)": 0.03, "ωB97M-V": -0.02, "spread": "0.10 eV"}, "the_same_with_the_product_settled_to_a_lower_form_which_the_rates_do_not_use_eV": {"r²SCAN+rVV10": -0.14, "rev-vdW-DF2": -0.14, "optB88-vdW": -0.2, "HSE06-D3(BJ)": -0.17, "ωB97M-V": -0.16, "spread": "0.06 eV (43%)"}, "desorption_barrier_of_the_by_product_eV": {"r²SCAN+rVV10": 0.55, "rev-vdW-DF2": 0.53, "optB88-vdW": 0.59, "HSE06-D3(BJ)": 0.54, "ωB97M-V": 0.48, "spread": "0.11 eV (20%)"}, "vibrations": "calculated", "log10_prefactor_per_second_at_250_C": 12.2}, "other_reactions": [{"equation": "AcOH → OAc* + H*, by O–H scission, opening one of the face's Si–O bonds", "doubts": ["Its top is the highest structure on the lowest way through all that DFT's search calculated, and may be no true saddle.", "Some of these results are doubtful; see the notes after them."], "r²SCAN+rVV10": {"reaction_energy_eV": -0.92}, "notes_on_the_results": {"doubts": ["At 250 °C its product mostly falls back.", "Its top has no imaginary vibration among the atoms that were moved, so it's very flat, or needs more of the face to move."]}}]}}, "inhibitor_layers": {"W(110)": {"molecules_in_the_cell": 11, "molecules_per_nm2": 7.4, "height_Å": 4.7, "bonds_to_the_face": {"O–W": {"for_each_molecule": 1.9, "mean_Å": 2.08}}, "share_of_the_face_hidden_from_above": 0.98, "widest_opening_from_above_Å": 0.5, "widest_opening_with_one_missing_Å": 0.9, "energy_of_adding_the_first_eV": {"r²SCAN+rVV10": -2.27, "rev-vdW-DF2": -2.1, "optB88-vdW": -2.2, "spread": "0.17 eV (7%)"}, "loss_by_heat": {"equation": "C₂H₃O₂* → C₂H₃O* + O*", "doubts": ["An acid's layer on a metal may also decompose by C–H scission, which wasn't searched, and so may go far sooner than this.", "Some of these results are doubtful; see the notes after them."], "top_eV": {"r²SCAN+rVV10": 2.2, "rev-vdW-DF2": 2.13, "optB88-vdW": 2.17, "spread": "0.07 eV (3%)"}, "reaction_energy_eV": {"r²SCAN+rVV10": 2.0, "rev-vdW-DF2": 1.94, "optB88-vdW": 1.96, "spread": "0.06 eV (3%)"}, "vibrations": "calculated and estimated", "log10_rate_of_crossing_its_top_per_molecule_per_second": {"r²SCAN+rVV10": [-12.4, -7.5, -4.1], "rev-vdW-DF2": [-11.5, -6.8, -3.5], "optB88-vdW": [-12.0, -7.2, -3.9], "spread": [0.9, 0.7, 0.6]}, "notes_on_the_results": {"doubts": ["By r²SCAN+rVV10 at 250 °C its product mostly falls back, so its rate of crossing is an upper limit on its decomposing by this path.", "In C₂H₃O₂* → C₂H₃O* + O* nothing was followed to the gas. Its products lie where the path ended, which may be far above their lowest places. So the molecule may decompose nearly as fast as it crosses that top.", "The layer is crowded, in that its weakest molecule gains 1.5 eV less than a lone one in r²SCAN+rVV10. Any one molecule's loss can relieve that, so a fast loss may only thin the layer."]}}, "loss_by_H₂O": {"equation": "C₂H₃O₂* + H₂O → AcOH + OH*", "doubts": ["Some of these results are doubtful; see the notes after them."], "top_eV": {"r²SCAN+rVV10": 1.99, "rev-vdW-DF2": 2.13, "optB88-vdW": 2.13, "spread": "0.14 eV (7%)"}, "reaction_energy_with_the_by_product_in_the_gas_eV": {"r²SCAN+rVV10": 1.15, "optB88-vdW": 1.14}, "the_same_with_the_product_settled_to_a_lower_form_which_the_rates_do_not_use_eV": {"r²SCAN+rVV10": 0.74, "rev-vdW-DF2": 0.55, "optB88-vdW": 0.64, "spread": "0.19 eV (26%)"}, "vibrations": "calculated", "log10_rate_per_molecule_per_second": {"r²SCAN+rVV10": [-23.5, -18.8, -15.6], "rev-vdW-DF2": [-25.2, -20.2, -16.8], "optB88-vdW": [-25.2, -20.1, -16.7], "spread": [1.7, 1.4, 1.2]}, "notes_on_the_results": {"doubts": ["Its saddle is DFT's version of a proposed path's top, and wasn't joined to the reactants and the product, so a higher one may lie on the way.", "The layer is crowded, in that its weakest molecule gains 1.5 eV less than a lone one in r²SCAN+rVV10. Any one molecule's loss can relieve that, so a fast loss may only thin the layer."]}}}, "SiO₂": {"form": "a layer of C₂H₃O₂ from AcOH, held by O–Si bonds, in place of some of the face's OH (AcOH + OH* → C₂H₃O₂* + H₂O)", "molecules_in_the_cell": 5, "molecules_per_nm2": 3.4, "height_Å": 2.2, "bonds_to_the_face": {"O–Si": {"for_each_molecule": 1.0, "mean_Å": 1.65}}, "hydrogen_bonds": {"the face's O–H to its O": {"for_each_molecule": 0.2, "mean_Å": 1.73}}, "share_of_the_face_hidden_from_above": 0.6, "widest_opening_from_above_Å": 4.5, "widest_opening_with_one_missing_Å": 7.0, "face's_protons_left_in_the_cell": {"O–H": 1}, "energy_of_adding_the_first_eV": {"r²SCAN+rVV10": -0.14, "rev-vdW-DF2": -0.14, "optB88-vdW": -0.2, "HSE06-D3(BJ)": -0.17, "ωB97M-V": -0.16, "spread": "0.06 eV (43%)"}, "loss_by_heat": {"equation": "C₂H₃O₂* + H* → AcOH", "doubts": ["Some of these results are doubtful; see the notes after them."], "top_eV": {"r²SCAN+rVV10": 1.04, "rev-vdW-DF2": 0.92, "optB88-vdW": 0.96, "ωB97M-V": 1.04}, "reaction_energy_with_the_by_product_in_the_gas_eV": {"r²SCAN+rVV10": 1.58, "rev-vdW-DF2": 1.35, "optB88-vdW": 1.54, "HSE06-D3(BJ)": 1.57, "ωB97M-V": 1.6, "spread": "0.25 eV (16%)"}, "vibrations": "calculated", "log10_rate_per_molecule_per_second": {"r²SCAN+rVV10": [0.2, 3.3, 5.2], "rev-vdW-DF2": [2.6, 4.8, 6.3], "optB88-vdW": [0.8, 3.9, 5.8], "HSE06-D3(BJ)": [0.0, 2.8], "ωB97M-V": [0.0, 3.3, 5.2]}, "notes_on_the_results": {"doubts": ["The step C₂H₃O₂* + H* → AcOH uses up a cell's 1 remaining acidic H, so by itself it can take at most 1 of its 5 molecules, and only thins the layer.", "The layer is crowded, in that its weakest molecule gains 0.3 eV less than a lone one in r²SCAN+rVV10. Any one molecule's loss can relieve that, so a fast loss may only thin the layer."]}}, "loss_by_H₂O": {"equation": "C₂H₃O₂* + H₂O → AcOH + OH*", "doubts": ["Some of these results are doubtful; see the notes after them."], "top_eV": {"r²SCAN+rVV10": -0.09, "rev-vdW-DF2": -0.03, "optB88-vdW": -0.02, "HSE06-D3(BJ)": 0.04, "ωB97M-V": 0.1, "spread": "0.19 eV"}, "reaction_energy_with_the_by_product_in_the_gas_eV": {"r²SCAN+rVV10": 0.1, "rev-vdW-DF2": 0.1, "optB88-vdW": 0.23, "HSE06-D3(BJ)": 0.15, "ωB97M-V": 0.18, "spread": "0.13 eV (130%)"}, "vibrations": "calculated", "log10_rate_per_molecule_per_second": {"r²SCAN+rVV10": [2.2, 2.0, 1.9], "rev-vdW-DF2": [1.5, 1.4, 1.3], "optB88-vdW": [1.3, 1.3, 1.2], "HSE06-D3(BJ)": [0.7, 0.7, 0.8], "ωB97M-V": [-0.1, 0.1, 0.3], "spread": [2.3, 1.9, 1.6]}, "notes_on_the_results": {"doubts": ["One of its bonds parts where no saddle was located, so its saddle is that of another stage.", "The layer is crowded, in that its weakest molecule gains 0.3 eV less than a lone one in r²SCAN+rVV10. Any one molecule's loss can relieve that, so a fast loss may only thin the layer."]}}}}, "precursor_on_a_full_layer": {"W(110)": {"cell": "1.48 nm², with 161 atoms in the slab and its layer, 2×2 k-points and a cutoff of 540 eV", "whole_molecule": {"held_by": "no bond or hydrogen bond, going by distances", "shortest_distances_Å": {"its H to an inhibitor's O": 2.2}, "height_of_its_Hf_above_the_undisturbed_layer's_highest_heavy_atom_Å": 4.0, "bader_charge_of_the_bound_molecule_e": -0.01, "binding_energy_eV": {"r²SCAN+rVV10": -0.58, "rev-vdW-DF2": -0.51, "optB88-vdW": -0.69, "spread": "0.18 eV (31%)"}, "vibrations": "estimated", "desorption": {"log10_rate_constant_per_second": {"r²SCAN+rVV10": [12.1, "at once", "at once"], "rev-vdW-DF2": ["at once", "at once", "at once"], "optB88-vdW": [10.8, 12.2, 13.1]}}}, "fastest_reaction_by_r²SCAN+rVV10_at_250_C": {"equation": "HfCpCl₃ → Hf(C₅H₅)Cl₂* + Cl*", "doubts": ["Some of these results are doubtful; see the notes after them."], "sort": "scission of its Hf–Cl bond", "lengths_at_its_top_Å": {"Hf–Cl, parting": 3.17}, "barrier_eV": {"r²SCAN+rVV10": 2.49, "rev-vdW-DF2": 2.69, "optB88-vdW": 2.63, "spread": "0.20 eV (8%)"}, "reaction_energy_eV": {"r²SCAN+rVV10": 1.09, "rev-vdW-DF2": 1.3, "optB88-vdW": 1.07, "spread": "0.23 eV (21%)"}, "vibrations": "estimated", "log10_prefactor_per_second_at_250_C": 11.7, "notes_on_the_results": {"doubts": ["By r²SCAN+rVV10 at 250 °C its product mostly falls back, so its rate rests on the assumed further step, and would be higher if that is quicker.", "The search moved inhibitors by up to 2.3 Å across the face, and the energies include that. No barrier to those moves was calculated, so the layer may block more than this shows."]}}, "log10_rate_of_the_fastest_reaction_per_site_per_second": {"r²SCAN+rVV10": [-28.6, -26.0, -24.2], "rev-vdW-DF2": [-31.1, -28.0, -25.9], "optB88-vdW": [-28.4, -25.8, -24.0], "spread": [2.7, 2.2, 1.9]}}}, "precursor_on_a_layer_with_one_molecule_missing": {"W(110)": {"cell": "1.48 nm², with 154 atoms in the slab and its layer, 2×2 k-points and a cutoff of 540 eV", "whole_molecule": {"held_by": "no bond or hydrogen bond, going by distances", "shortest_distances_Å": {"its Cl to an inhibitor's H": 2.9}, "height_of_its_Hf_above_the_undisturbed_layer's_highest_heavy_atom_Å": 4.0, "bader_charge_of_the_bound_molecule_e": -0.05, "binding_energy_eV": {"r²SCAN+rVV10": -0.42, "rev-vdW-DF2": -0.35, "optB88-vdW": -0.54, "spread": "0.19 eV (45%)"}, "vibrations": "estimated", "desorption": {"log10_rate_constant_per_second": {"r²SCAN+rVV10": ["at once", "at once", "at once"], "rev-vdW-DF2": ["at once", "at once", "at once"], "optB88-vdW": [12.7, "at once", "at once"]}}}, "fastest_reaction_by_r²SCAN+rVV10_at_250_C": {"equation": "[C₂H₃O₂]* + HfCpCl₃ → Cl* + [C₂H₃O₂]Hf(C₅H₅)Cl₂*, where the inhibitor's group is in square brackets", "doubts": ["Some of these results are doubtful; see the notes after them."], "sort": "an attack at the O that anchors the inhibitor, with a ligand going to the face's W", "lengths_at_its_top_Å": {"Hf–Cl, parting": 3.15, "Hf–O, forming": 1.99}, "barrier_eV": {"r²SCAN+rVV10": 2.16, "rev-vdW-DF2": 2.44, "optB88-vdW": 2.33, "spread": "0.28 eV (13%)"}, "top_eV": {"r²SCAN+rVV10": 1.74, "rev-vdW-DF2": 2.08, "optB88-vdW": 1.8, "spread": "0.34 eV (20%)"}, "reaction_energy_eV": {"r²SCAN+rVV10": 0.27, "rev-vdW-DF2": 0.26, "optB88-vdW": 0.1, "spread": "0.17 eV (63%)"}, "vibrations": "estimated", "log10_prefactor_per_second_at_250_C": 11.4, "notes_on_the_results": {"doubts": ["Its saddle wasn't followed down to the reactants and the products.", "Its product is a neutral HfC₇H₈O₂Cl₂ with no bond to the face or the layer, which could desorb. That wasn't calculated, so its rate isn't that of anything's staying, and leaves out any escape before that product falls back."]}}, "log10_rate_of_the_fastest_reaction_per_site_per_second": {"r²SCAN+rVV10": [-23.8, -19.8, -17.7], "rev-vdW-DF2": [-27.9, -23.1, -19.8], "optB88-vdW": [-24.5, -20.3, -17.5], "spread": [4.1, 3.3, 2.3]}, "other_reactions": [{"equation": "HfCpCl₃ → Hf(C₅H₅)Cl₂* + Cl*", "doubts": ["Some of these results are doubtful; see the notes after them."], "r²SCAN+rVV10": {"reaction_energy_eV": 1.23}, "notes_on_the_results": {"doubts": ["At 250 °C its product mostly falls back.", "Its product has a HfC₅H₅Cl₂ with no bond to the face or the layer. Whether that would stay wasn't calculated.", "The search moved inhibitors by up to 2.7 Å across the face, and the energies include that. No barrier to those moves was calculated, so the layer may block more than this shows.", "The single point of the reaction's top lies 0.26 eV below the run that made its structure, so the two are probably in different electronic states."]}}], "notes_on_the_results": {"doubts": ["The precursor binds less strongly here than on the full layer. That layer's pose was tried here too, less the missing molecule, and did worse than there."]}}, "SiO₂": {"note": "These take the layer as given, though r²SCAN+rVV10 doesn't show it to stay at 150 or 250 or 350 °C.", "cell": "1.45 nm², with 121 atoms in the slab and its layer, 1×1 k-points and a cutoff of 540 eV", "whole_molecule": {"held_by": "bonding of its Hf to an inhibitor's O and hydrogen bonding of its Cl to the face's H", "shortest_distances_Å": {"its Cl to the face's H": 2.3, "its Hf to an inhibitor's O": 2.23}, "height_of_its_Hf_above_the_undisturbed_layer's_highest_heavy_atom_Å": 0.6, "bader_charge_of_the_bound_molecule_e": -0.02, "binding_energy_eV": {"r²SCAN+rVV10": -0.94, "rev-vdW-DF2": -0.78, "optB88-vdW": -1.02, "HSE06-D3(BJ)": -0.96}, "vibrations": "estimated", "desorption": {"log10_prefactor_per_second_at_250_C": 18.4, "log10_rate_constant_per_second": {"r²SCAN+rVV10": [8.5, 10.4, 11.7], "rev-vdW-DF2": [10.4, 12.0, 13.0], "optB88-vdW": [7.6, 9.7, 11.1], "HSE06-D3(BJ)": [8.3, 10.2, 11.5], "ωB97M-V": [7.5, 9.6, 11.0], "spread": [2.9, 2.4, 2.0]}}}, "fastest_reaction_by_r²SCAN+rVV10_at_250_C": {"equation": "O–H* + HfCpCl₃ → O–Hf(C₅H₅)Cl₂* + HCl", "sort": "exchange of its Cl with the face's O–H", "lengths_at_its_top_Å": {"O–H, parting": 2.13, "H–Cl, forming": 1.3, "Hf–O, forming": 2.03}, "barrier_eV": {"r²SCAN+rVV10": 0.68, "rev-vdW-DF2": 0.66, "optB88-vdW": 0.55, "HSE06-D3(BJ)": 0.72, "ωB97M-V": 0.67, "spread": "0.17 eV (25%)"}, "top_eV": {"r²SCAN+rVV10": -0.26, "rev-vdW-DF2": -0.11, "optB88-vdW": -0.47, "ωB97M-V": -0.36}, "desorption_barrier_of_the_by_product_eV": {"r²SCAN+rVV10": 0.35, "rev-vdW-DF2": 0.33, "optB88-vdW": 0.36, "HSE06-D3(BJ)": 0.38, "ωB97M-V": 0.29, "spread": "0.09 eV (26%)"}, "vibrations": "calculated and estimated", "log10_prefactor_per_second_at_250_C": 13.7}, "log10_rate_of_the_fastest_reaction_per_site_per_second": {"r²SCAN+rVV10": [2.1, 1.5, 1.1], "rev-vdW-DF2": [0.4, 0.1, 0.0], "optB88-vdW": [4.0, 3.4, 2.8], "HSE06-D3(BJ)": [1.9, 1.3, 1.0], "ωB97M-V": [3.2, 2.5, 2.0], "spread": [3.6, 3.3, 2.8]}, "other_reactions": [{"equation": "O–H* + HfCpCl₃ → O–HfCl₃* + CpH"}, {"equation": "[C₂H₃O₂]* + HfCpCl₃ → Cl* + [C₂H₃O₂]Hf(C₅H₅)Cl₂, where the inhibitor's group is in square brackets", "doubts": ["Some of these results are doubtful; see the notes after them."], "notes_on_the_results": {"doubts": ["Its saddle wasn't followed down to the reactants and the products."]}}]}}, "comparison": {"about": "These are calculated steps on ideal slabs, and no forecast of whether or where a film grows, even where the methods agree. A rule that we built on such steps called 22 of 50 published cases of selective deposition rightly (44%), where always saying “no selectivity” gets 25. What follows comes from the same states as the rates above. The precursor's uptake is how often an empty site gains it for at least a second. Where the bound molecule stays that long, every collision is assumed to count, less any that a calculated saddle before that state turns back. Otherwise it's the collisions times the chance of its likeliest reaction that leaves its central atom there. It has a range where a product can fall back or carry that atom off, or where the whole molecule, if it ignored its neighbours, would fill most sites but leaves within a second, as the further step that uses that state up takes a second or no time. Where r²SCAN+rVV10 has a by-product leave within that second, its calculated exit is the further step, and gives no range. By our own criterion the inhibitor stays where a lone molecule takes the layer's form within 100 s at 100 Pa, and then can't return to the gas within a second. A form that loses an H to a metal, or an acidic one to a bare metallic nitride's N or a metal's adsorbed O (whose hop to the metal is assumed), stays instead unless it's over 0.2 eV uphill in free energy, with that H adsorbed or gone as H₂ at 0.1 Pa, and always where we lack the H's energy. The layer is then taken to be complete, unless heat removes one of its molecules, or takes one over the top of a scission on a metal (other than a β hydrogen's), within a second, which may only thin it, and the precursor then has no rate. Nor has it where a form that wouldn't last crosses such a top, or loses one of two fragments other than H, sooner than it returns to the gas. Otherwise, where no form stays the surface is taken to be clean, though a few molecules may still break there, and where only another form does, whose layer wasn't calculated, the precursor has no rate. A layer is full by our own cut-off on what a further molecule gains, and a missing molecule's site is as it was before the inhibitor came. Further bonds, cross-links and reactions of a molecule's leftover ligands are left out, and only a few sorts of loss were searched. A form that has given off a by-product is assumed not to return, though on a hydroxylated oxide it might, by taking a neighbouring OH's proton.", "the_inhibitor's_fate": {"W(110)": {"note": "These leave out a possible way of decomposing, which wasn't searched.", "r²SCAN+rVV10": ["stays", "stays", "stays"], "rev-vdW-DF2": ["stays", "stays", "stays but may not fill its layer"], "optB88-vdW": ["stays", "stays", "stays"]}, "SiO₂": {"r²SCAN+rVV10": ["is thinned by heat", "is thinned by heat", "is thinned by heat"], "rev-vdW-DF2": ["is thinned by heat", "is thinned by heat", "is thinned by heat"], "optB88-vdW": ["is thinned by heat", "is thinned by heat", "is thinned by heat"], "HSE06-D3(BJ)": ["stays", "is thinned by heat", "is thinned by heat"], "ωB97M-V": ["is thinned by heat", "is thinned by heat", "is thinned by heat"]}}, "log10_of_the_precursor's_uptake_on_W(110)_over_that_on_SiO₂": {"without the inhibitor": {"r²SCAN+rVV10": [1.2, 2.2, 2.8], "rev-vdW-DF2": [2.3, 3.1, 3.6], "optB88-vdW": [0.2, 1.0, 1.8], "spread": [2.1, 2.1, 1.8]}}, "at_250_C": {"the inhibitor": "By r²SCAN+rVV10, on W(110) the inhibitor stays, and on SiO₂ it is thinned by heat. On W(110) the layer may decompose far sooner than calculated, by a scission that wasn't searched. On SiO₂ heat removes a better-held molecule of the layer in about 10^-3 s (C₂H₃O₂* + H* → AcOH, +1.6 eV), but that uses up the acidic H, and so only thins it. What that leaves can differ from the calculated gap. On SiO₂ H₂O removes a better-held molecule of the layer in very roughly 10^-2 s (C₂H₃O₂* + H₂O → AcOH + OH*, +0.1 eV). What that leaves can differ from the calculated gap.", "without the inhibitor": "By r²SCAN+rVV10, on W(110) the precursor binds by 3.3 eV and stays, and is assumed to be taken up at every collision, which is an upper limit, as any barrier on its way in is left out. On W(110) its bound state already has a bond far longer than in the gas, and so is partly reacted. On SiO₂ the precursor is taken up by reacting (O–H* + HfCpCl₃ → O–Hf(C₅H₅)Cl₂* + HCl), at about 10^2 s⁻¹. On SiO₂ that reaction may have an easier way than the one that is given, so the rate may be too low. Its calculated uptake is at least tenfold faster on W(110) by all 3 methods. It's over 1 s⁻¹ on both by all 3 methods."}}}